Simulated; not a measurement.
{"formula": "AgGaS2", "space_group": "I-42d", "property": "refractive index and optical absorption", "method": {"name": "r²SCAN by independent particles, moved to HSE06's gap, without excitons, local fields, phonons or spin–orbit coupling", "program": "dft", "known_error": "In our tests on 54 crystals with direct gaps over 1.2 eV, it missed the refractive index measured below the gap by 3% on average, while Abbe numbers were about a quarter too high, and absorption near the edge was often only half the measured."}, "notes": ["The onsets share the error of HSE06's gap. In our tests on 80 compounds of Cu or Ag, HSE06 missed the measured gap by 0.35 eV on average, and was usually too narrow.", "The remaining notes are on the crystal's structure and ground state.", "r²SCAN puts Cu's and Ag's filled d levels too high, so such a compound's gap is typically 0.6 to 1.1 eV too narrow, and can close."], "values": {"refractive_index_at_long_wavelengths": 2.43, "electronic_permittivity": 5.89, "refractive_index_at_589_nm": 2.6, "refractive_index_at_589_nm_by_polarisation": {"across c": 2.61, "along c": 2.58}, "birefringence_at_long_wavelengths": 0.055, "birefringence_at_589_nm": 0.032, "abbe_number": null, "onset_of_direct_absorption_at_1_per_μm_eV": 2.38, "onset_above_band_gap_eV": 0.13, "onset_of_direct_absorption_at_10_per_μm_eV": 3.53, "direct_absorption_at_589_nm_per_μm": 0, "efficiency_of_an_ideal_solar_cell_0.5_μm_thick_by_direct_absorption_percent": 14.2}, "measured": ["The measured electronic permittivity is 5.7, a mean over directions (quoted by Ghosh et al., arXiv:2401.16805, 2024).", "The measured refractive index is 2.295, for light of 10.5 μm polarised along c, by refraction in a prism (quoted by Durvasula and Murarka, GACIAC HB-84-01, 1984).", "The measured refractive index is 2.349, for light of 10.5 μm polarised in the basal plane, by refraction in a prism (quoted by Durvasula and Murarka, GACIAC HB-84-01, 1984).", "An index that is measured with visible or near-infrared light lies above its long-wavelength limit, and the more so the nearer the light is to the gap.", "Measured: electronic permittivity 5.7 (chalcopyrite).", "Measured: refractive index 2.32 (chalcopyrite).", "Measured: refractive index 2.5748 (single crystal, at 600 nm, in the basal plane, 293 K).", "Measured: refractive index 2.5303 (single crystal, at 600 nm, along c, 293 K).", "Measured: refractive index 2.4 (chalcopyrite).", "Measured: refractive index 2.34 (single crystal, at 10600 nm, in the basal plane, 293 K).", "Measured: refractive index 2.507 (tetragonal (-42m), at 633 nm, along c).", "Measured: refractive index 2.4 (chalcopyrite, mid-infrared).", "Measured: refractive index 2.454 (tetragonal, in the basal plane, 293 K).", "Measured: size of the birefringence 0.053 (single crystal, negative (ne < no)).", "Measured: size of the birefringence 0.054 (at 10600 nm)."], "structure": {"cell": {"a": 5.758, "c": 10.384}, "sites": [["Ag", "4a", 0, 0, 0], ["Ga", "4b", 0, 0, 0.5], ["S", "8d", 0.2894, 0.25, 0.125]], "relaxed_in": "r²SCAN", "starting_structure": "a measured one from the Crystallography Open Database"}, "ground_state": {"method": "r²SCAN", "program": "dft", "energy_above_hull_meV_per_atom": 0, "magnetic_order": "none"}, "notes_on_the_results": {"notes": ["Every transition is moved up by 0.68 eV, which makes the least direct gap 2.25 eV, as in HSE06. That is also its band gap.", "The transition across r²SCAN's least direct gap, at Γ, is allowed: its Kane energy 2|p|²/m is 2.1 eV, as a mean over polarisations (0.00 across c and 6.3 along c).", "Some polarisation reaches 1 per μm at 2.27 eV, and at 2.55 eV all of them do, a spread of 0.27 eV. By axis, it is first reached at 2.55 eV across c and 2.27 eV along c.", "Up to 9 eV, the mean ε₂, smoothed, has peaks of 4.5 at 4.1 eV, 5.5 at 4.7 eV, 7.8 at 6.2 eV and 8.6 at 7.7 eV.", "The mean index rises by 0.1907 from 656 to 486 nm, for an Abbe number of 8.4, which doesn't count, since the crystal absorbs at or near those wavelengths.", "Sunlight (AM1.5G) offers 9.7 mA/cm² above the band gap of 2.25 eV, of which a film 500 nm thick on a mirror, with no reflection at its front, absorbs 7.9. With only the radiative loss of a perfect absorber with that gap, a film's efficiency would be 14.2%."]}, "run_times": {"this_property": ["HSE06 single point with band energies (8 atoms, 75 k-points, bands at 1 k-point): 47 s on 16 vCPUs (Intel Xeon).", "r²SCAN single point with independent-particle optics, 2 runs (8 atoms, 5×5×5 k-mesh): 23 s (1 k-point for the optics, 14 empty bands) and 86 s (34 empty bands) on 4 vCPUs (Intel Xeon).", "Together these used 20 vCPU-minutes."]}}